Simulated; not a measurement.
{"formula": "V12CoGe3", "space_group": "Pmmm", "property": "electric field gradients and quadrupole couplings", "method": {"name": "r²SCAN", "program": "dft", "known_error": "In our tests on 74 crystals, none a known magnet or with a U, 83 quadrupole couplings lay typically 10% from the measured ones, but small ones can be far off, and in four salts with nearly degenerate d orbitals Fe's Mössbauer splittings were mostly 1.6 to 3 times too large."}, "notes": ["The gradients are for atoms at rest. Vzz is the tensor's principal value of largest size. A coupling is the size of eQVzz/h, for the isotope's tabulated quadrupole moment Q (Stone, IAEA, INDC(NDS)-0833, 2021). A site's number counts its element's sites in the structure's order.", "The gradients are those of the magnetic state, whose order, uneven filling of the orbitals or slight distortion can give a site a gradient or an asymmetry that the structure's symmetry forbids. Where it makes a site's atoms differ, the largest is given. An NQR line leaves out the hyperfine field of that order, which would split it.", "The remaining notes are on the crystal's structure and ground state.", "r²SCAN puts the magnetic metals Cr, Fe and Co too low in energy beside many of their compounds, so one that has been made can seem unstable, most of all where that element is among its competing phases."], "caution": "Some of these results are doubtful; see the notes after them.", "values": {"sites": {"V1": {"Vzz_1e21_V_per_m2": -2.13, "asymmetry": 0.52, "Vzz_axis": "along a", "isotope": "51V", "quadrupole_coupling_size_MHz": 2.68, "highest_NQR_line_MHz": 0.558}, "V2": {"Vzz_1e21_V_per_m2": 1.77, "asymmetry": 0.28, "Vzz_axis": "along b (towards a neighbouring V)", "isotope": "51V", "quadrupole_coupling_size_MHz": 2.23, "highest_NQR_line_MHz": 0.474}, "V3": {"Vzz_1e21_V_per_m2": 5.16, "asymmetry": 0.56, "Vzz_axis": "along c (towards a neighbouring V)", "isotope": "51V", "quadrupole_coupling_size_MHz": 6.49, "highest_NQR_line_MHz": 1.35}, "V4": {"Vzz_1e21_V_per_m2": 0.32, "asymmetry": 0.31, "Vzz_axis": "along a", "isotope": "51V", "quadrupole_coupling_size_MHz": 0.397, "highest_NQR_line_MHz": 0.084}, "V5": {"Vzz_1e21_V_per_m2": 2.06, "asymmetry": 0.66, "Vzz_axis": "along a (towards a neighbouring V)", "isotope": "51V", "quadrupole_coupling_size_MHz": 2.59, "highest_NQR_line_MHz": 0.529}, "Co": {"Vzz_1e21_V_per_m2": 0.6, "asymmetry": 0.88, "isotope": "59Co", "quadrupole_coupling_size_MHz": 6.05, "highest_NQR_line_MHz": 1.19}, "Ge1": {"Vzz_1e21_V_per_m2": -1.2, "asymmetry": 0.59, "isotope": "73Ge", "quadrupole_coupling_size_MHz": 5.7, "highest_NQR_line_MHz": 0.922}, "Ge2": {"Vzz_1e21_V_per_m2": -0.13, "asymmetry": 0.24, "isotope": "73Ge", "quadrupole_coupling_size_MHz": 0.606, "highest_NQR_line_MHz": 0.101}}}, "structure": {"cell": {"a": 4.695, "b": 4.714, "c": 9.422}, "sites": [["V", "2m", 0, 0.2561, 0], ["V", "2n", 0, 0.2452, 0.5], ["V", "2s", 0.5, 0, 0.1159], ["V", "2s", 0.5, 0, 0.3696], ["V", "4x", 0.2531, 0.5, 0.2452], ["Co", "1f", 0.5, 0.5, 0], ["Ge", "1h", 0.5, 0.5, 0.5], ["Ge", "2q", 0, 0, 0.25]], "relaxed_in": "r²SCAN", "starting_structure": "a guess, made by putting other elements into a known structure and scaling its cell"}, "ground_state": {"method": "r²SCAN", "program": "dft", "energy_above_hull_meV_per_atom": 14, "magnetic_order": "antiferromagnetic"}, "notes_on_the_results": {"notes": ["By Löwdin's projections, V1's d orbitals hold 4.02 electrons, and dxy + dx²−y² − (dxz + dyz)/2 − dz² is +0.11, with z along the axis of Vzz; V3's d orbitals hold 4.08 electrons, and dxy + dx²−y² − (dxz + dyz)/2 − dz² is −0.27, with z along the axis of Vzz; V5's d orbitals hold 4.05 electrons, and dxy + dx²−y² − (dxz + dyz)/2 − dz² is −0.18, with z along the axis of Vzz. These counts move charge from anions to cations, so they compare only between sites with like neighbours, and to about 0.03 electron. A positive imbalance makes Vzz more positive, but uneven p orbitals, which aren't counted, often outweigh it.", "At Co, Ge1 and Ge2, a coarser mesh of k-points may change the gradient by up to a quarter, or by 0.04 × 10²¹ V/m² where it is small.", "Where the asymmetry is near 1, Vzz's sign and axis say little.", "The remaining notes are on the crystal's structure and ground state.", "Only some starts reach its moments, and DFT often gives such a metal moments that the real one lacks, so this one's may not be real."]}, "run_times": {"this_property": ["r²SCAN single point with electric field gradients, 2 runs (32 atoms, spin-polarised): 1.9 min (140 k-points) and 2.3 min (224 k-points) on 16 vCPUs (AMD EPYC).", "r²SCAN single point (32 atoms, 224 k-points, spin-polarised): 3.3 min on 16 vCPUs (AMD EPYC).", "Together these used 2.0 vCPU-hours."]}}